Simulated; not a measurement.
{"formula": "Tl7SbSe6", "space_group": "R3", "property": "electric field gradients and quadrupole couplings", "method": {"name": "r²SCAN+rVV10", "program": "dft", "known_error": "In our tests on 74 crystals, 83 quadrupole couplings of various elements lay typically 10% from the measured ones, and within 25% four times in five, though small ones can be far off."}, "notes": ["The gradients are for atoms at rest. Vzz is the tensor's principal value of largest size. A coupling is the size of eQVzz/h, for the isotope's tabulated quadrupole moment Q (Stone, IAEA, INDC(NDS)-0833, 2021). A site's number counts its element's sites in the structure's order.", "Spin–orbit coupling is left out, which can move the gradients at and beside Tl and Sb. In our tests it moved some heavy elements' by next to nothing, and Bi's in Bi₂Se₃ by over half.", "We haven't compared a gradient at Tl1, Tl2 and Tl3 with measurement, so the known error doesn't cover it.", "The remaining notes are on the crystal's structure and ground state.", "Without spin–orbit coupling, a narrow gap in r²SCAN+rVV10 of a compound of Sb, Te, Hg or Tl can be too wide as well as too narrow."], "caution": "Some of these results are doubtful; see the notes after them.", "structure": {"cell": {"a": 8.905, "c": 19.023}, "sites": [["Tl", "3a", 0, 0, 0], ["Tl", "9b", 0.0194, 0.2427, 0.8133], ["Tl", "9b", 0.0204, 0.7868, 0.3101], ["Sb", "3a", 0, 0, 0.5409], ["Se", "9b", 0.1047, 0.337, 0.6507], ["Se", "9b", 0.1227, 0.7412, 0.1412]], "relaxed_in": "r²SCAN+rVV10", "starting_structure": "a calculated one from the Alexandria database"}, "values": {"sites": {"Tl1": {"Vzz_1e21_V_per_m2": 63.1, "asymmetry": 0.0}, "Tl2": {"Vzz_1e21_V_per_m2": 13.5, "asymmetry": 0.87}, "Tl3": {"Vzz_1e21_V_per_m2": 12.2, "asymmetry": 0.91}, "Sb": {"Vzz_1e21_V_per_m2": -16.6, "asymmetry": 0.0, "Vzz_axis": "along c", "isotope": "121Sb", "quadrupole_coupling_size_MHz": 217, "highest_NQR_line_MHz": 65.2}, "Se1": {"Vzz_1e21_V_per_m2": 29.8, "asymmetry": 0.12}, "Se2": {"Vzz_1e21_V_per_m2": 24.8, "asymmetry": 0.44}}}, "ground_state": {"method": "r²SCAN+rVV10", "program": "dft", "energy_above_hull_meV_per_atom": 56, "magnetic_order": "none"}, "notes_on_the_results": {"notes": ["By Löwdin's projections, Sb's p orbital along the axis of Vzz holds 0.99 electrons, and the two across it 0.79 each on average. These counts move charge from anions to cations, so they compare only between sites with like neighbours, and to about 0.03 electron. In our tests such counts followed large changes of a gradient, but not always those of about 10%.", "Where the asymmetry is near 1, Vzz's sign and axis say little."]}, "run_times": {"this_property": ["r²SCAN+rVV10 single point with electric field gradients (14 atoms, 98 k-points): 26 s on 16 vCPUs (Intel Xeon).", "r²SCAN+rVV10 single point (14 atoms, 98 k-points): 23 s on 16 vCPUs (Intel Xeon).", "Together these used 13 vCPU-minutes."]}}